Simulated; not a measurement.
{"formula": "Fr4KCl5", "space_group": "Immm", "property": "electric field gradients and quadrupole couplings", "method": {"name": "r²SCAN+rVV10", "program": "dft", "known_error": "In our tests on 74 crystals, 83 quadrupole couplings of various elements lay typically 10% from the measured ones, and within 25% four times in five, though small ones can be far off."}, "notes": ["The gradients are for atoms at rest. Vzz is the tensor's principal value of largest size. A coupling is the size of eQVzz/h, for the isotope's tabulated quadrupole moment Q (Stone, IAEA, INDC(NDS)-0833, 2021). A site's number counts its element's sites in the structure's order.", "We haven't compared a gradient at Fr1 and Fr2 with measurement, so the known error doesn't cover it.", "The values leave out spin–orbit coupling.", "The remaining notes are on the crystal's structure and ground state.", "Nearly all the compounds of Fr from which the hull is built are copies of like elements' compounds, so a missing competing phase is likelier than usual.", "The gap of a halide in r²SCAN+rVV10 is typically 25 to 35% too narrow, by our tests.", "With spin–orbit coupling a gap in r²SCAN+rVV10 is usually too narrow, so it needn't be nearer the real one than the gap without."], "caution": "Some of these results are doubtful; see the notes after them.", "values": {"sites": {"Fr1": {"Vzz_1e21_V_per_m2": 6.37, "asymmetry": 0.27}, "Fr2": {"Vzz_1e21_V_per_m2": -5.65, "asymmetry": 0.65}, "K": {"Vzz_1e21_V_per_m2": -1.43, "asymmetry": 0.84, "isotope": "39K", "quadrupole_coupling_size_MHz": 2.08, "highest_NQR_line_MHz": 1.15}, "Cl1": {"Vzz_1e21_V_per_m2": 1.85, "asymmetry": 0.48, "Vzz_axis": "along b (towards a neighbouring K)", "isotope": "35Cl", "quadrupole_coupling_size_MHz": 3.65, "highest_NQR_line_MHz": 1.9}, "Cl2": {"Vzz_1e21_V_per_m2": 0.9, "asymmetry": 0.65, "Vzz_axis": "along a", "isotope": "35Cl", "quadrupole_coupling_size_MHz": 1.77, "highest_NQR_line_MHz": 0.948}, "Cl3": {"Vzz_1e21_V_per_m2": 0.25, "asymmetry": 0.21, "Vzz_axis": "along c", "isotope": "35Cl", "quadrupole_coupling_size_MHz": 0.501, "highest_NQR_line_MHz": 0.252}}}, "structure": {"cell": {"a": 4.798, "b": 6.932, "c": 24.755}, "sites": [["Fr", "4i", 0, 0, 0.1913], ["Fr", "4i", 0, 0, 0.3997], ["K", "2a", 0, 0, 0], ["Cl", "2d", 0.5, 0, 0.5], ["Cl", "4j", 0.5, 0, 0.0843], ["Cl", "4j", 0.5, 0, 0.2943]], "relaxed_in": "r²SCAN+rVV10", "starting_structure": "a guess, made by putting other elements into another crystal's structure, with its cell estimated from like compounds, by learned potentials and a fit to DFT's volumes"}, "ground_state": {"method": "r²SCAN+rVV10", "program": "dft", "energy_above_hull_meV_per_atom": 55, "magnetic_order": "none"}, "notes_on_the_results": {"notes": ["By Löwdin's projections, Cl1's p orbital along the axis of Vzz holds 1.93 electrons, and the two across it 1.94 each on average; Cl2's p orbital along the axis of Vzz holds 1.93 electrons, and the two across it 1.94 each on average; Cl3's p orbital along the axis of Vzz holds 1.94 electrons, and the two across it 1.94 each on average. These counts move charge from anions to cations, so they compare only between sites with like neighbours, and to about 0.03 electron. In our tests an imbalance of under 0.2 electron followed the gradient poorly.", "Where the asymmetry is near 1, Vzz's sign and axis say little."]}, "run_times": {"this_property": ["r²SCAN+rVV10 single point with electric field gradients (10 atoms, 96 k-points): 63 s on 4 vCPUs (Intel Xeon).", "r²SCAN+rVV10 single point (10 atoms, 96 k-points): 76 s on 4 vCPUs (Intel Xeon).", "Together these used 9.3 vCPU-minutes."]}}